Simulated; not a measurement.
{"formula": "HTeSe2", "space_group": "C2/m", "property": "band gap", "method": {"name": "HSE06, without phonons or spin–orbit coupling, but for the values that name the coupling", "program": "dft", "known_error": "In our tests HSE06 closed several narrow gaps, of up to 0.3 eV, and an optical one of 0.75 eV. A zero can also be false where the real crystal has a lower symmetry."}, "notes": ["The calculation keeps the crystal's symmetry, so it could miss a gap that needs orbitals or charges to order, or atoms to pair."], "values": {"band_gap_eV": 0.0, "band_gap_with_spin_orbit_eV": 0.0}, "structure": {"cell": {"a": 12.696, "b": 5.86, "c": 5.808, "beta": 115.77}, "sites": [["H", "4i", 0.1247, 0, 0.1336], ["Te", "4i", 0.3925, 0, 0.6478], ["Se", "4i", 0.1198, 0, 0.3827], ["Se", "4i", 0.3815, 0, 0.1428]], "relaxed_in": "r²SCAN+rVV10", "starting_structure": "a calculated one from the Alexandria database"}, "ground_state": {"method": "r²SCAN+rVV10", "program": "dft", "energy_above_hull_meV_per_atom": 50, "band_gap_eV": 0.0, "band_gap_with_spin_orbit_eV": 0.0, "magnetic_order": "none"}, "notes_on_the_results": {"notes": ["When HSE06 is made self-consistent with spin–orbit coupling, there is still no gap."]}, "run_times": {"this_property": ["HSE06 single point with band energies (8 atoms, 75 k-points, bands at 10 k-points): 31 s on 16 vCPUs (Intel Xeon).", "r²SCAN+SOC single point with band energies (8 atoms, 128 k-points, with a search for the band edges over many further k-points): 84 s on 16 vCPUs (Intel Xeon).", "HSE06+SOC single point with band energies (8 atoms, 75 k-points, bands at 3 k-points): 4.6 min on 16 vCPUs (Intel Xeon).", "r²SCAN single point (8 atoms, 48 k-points): 7 s on 4 vCPUs (Intel Xeon).", "r²SCAN single point (8 atoms, 432 k-points): 10 s on 16 vCPUs (Intel Xeon).", "r²SCAN single point with band energies (8 atoms, 245 k-points, bands at 282 k-points): 18 s on 16 vCPUs (Intel Xeon).", "Together these used 1.9 vCPU-hours."]}}